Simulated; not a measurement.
{"formula": "KNa2LiBr4", "space_group": "Cmcm", "property": "spin–orbit splittings at the band edges", "method": {"name": "r²SCAN with spin–orbit coupling", "program": "dft", "known_error": "In our tests on 11 semiconductors with no atom heavier than tellurium, r²SCAN's split-off energies were typically 5% under the measured ones (in Carrier and Wei, arXiv:cond-mat/0403409), while its gaps are usually too narrow, and its spin splittings have had only one test against measurement (Sakano et al., arXiv:1205.3005)."}, "notes": ["The bands, and so the gap, were made self-consistent with spin–orbit coupling, with no atom moved.", "The crystal has an inversion, which with time reversal keeps every level twofold, so no band's spins are split.", "The remaining notes are on the crystal's structure and ground state.", "The gap of a halide in r²SCAN+rVV10 is typically 25 to 35% too narrow, by our tests."], "structure": {"cell": {"a": 4.229, "b": 14.231, "c": 14.532}, "sites": [["K", "4c", 0, 0.1165, 0.25], ["Na", "8f", 0, 0.3707, 0.0504], ["Li", "4c", 0, 0.8447, 0.25], ["Br", "4a", 0, 0, 0], ["Br", "4c", 0, 0.44, 0.25], ["Br", "8f", 0, 0.263, 0.618]], "relaxed_in": "r²SCAN+rVV10", "starting_structure": "a calculated one from the Alexandria database"}, "values": {"r²SCAN_gap_without_the_coupling_eV": 5.05, "r²SCAN_gap_with_the_coupling_eV": 4.93, "valence_top_at": "Γ", "conduction_bottom_at": "Γ", "valence_spin_splitting_meV": 0, "valence_spin_splitting_coefficient_α_eV_Å": 0, "conduction_spin_splitting_meV": 0, "conduction_spin_splitting_coefficient_α_eV_Å": 0}, "ground_state": {"method": "r²SCAN+rVV10", "program": "dft", "energy_above_hull_meV_per_atom": 17, "magnetic_order": "none"}, "notes_on_the_results": {"notes": ["Without the coupling, neither edge is a threefold level that lies clear of the other bands, so no split-off energy is given."]}, "run_times": {"this_property": ["r²SCAN single point, 2 runs (16 atoms): 10 s (96 k-points) and 11 s (24 k-points) on 4 vCPUs.", "r²SCAN single point with band energies (16 atoms, 24 k-points, bands at 60 k-points): 6 s on 16 vCPUs (AMD EPYC).", "r²SCAN single point with band energies (16 atoms, 24 k-points, bands at 5 k-points): 12 s on 4 vCPUs (Intel Xeon).", "r²SCAN+SOC single point with band energies (16 atoms, 24 k-points, with a search for the band edges over many further k-points): 35 s on 16 vCPUs (Intel Xeon).", "Together these used 13 vCPU-minutes."]}}